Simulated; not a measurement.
{"formula": "BiCu3Co4O12", "space_group": "Im-3", "property": "relaxed structure and formation energy", "method": {"name": "r²SCAN+U (U = 3 eV on Cu and 2.3 eV on Co)", "program": "dft", "known_error": "On oxides, oxysalts and halides of mono- and divalent Cu in our tests, each left out of the fit of its elements' energies, it missed measured formation enthalpies by 0.02 eV per atom on average. Its competing phases and elements may have used any of our builds. Put on one zero, their energies agreed within 0.13 meV per atom in nine of ten, but about one magnetic run in fifty ended in another state."}, "notes": ["A learned potential took the relaxation's first steps, and DFT finished it. No distortion of lower symmetry was looked for, except any that an order of spins or orbitals brings, so the crystal may be unstable against one.", "The values with spin–orbit coupling rest on a further run, with no atom moved. All the others leave it out. In our tests on four compounds of Pb, formation energies lay 0.12 eV per atom below measured enthalpies on average without the coupling, and 0.03 below with it.", "The hull is built from a list of measured and predicted phases of these elements, in the same method. Most of those were relaxed by a learned potential and then loosely by DFT, which in a few left the potential's cell as it was.", "The energies of the metals with a U, and of O₂, F₂ and Cl₂, each have a shift that is fitted to measured formation enthalpies.", "The formation energy is relative to rhombohedral Bi, Cu's fitted energy, Co's fitted energy and O₂'s fitted energy.", "Our list of phases has no other structure of this formula, so none was compared.", "r²SCAN+U puts Cu's and Ag's filled d levels too high, so such a compound's gap is typically 0.8 to 1.5 eV too narrow, and can close."], "caution": "Some of these results are doubtful; see the notes after them.", "structure": {"cell": {"a": 7.158}, "sites": [["Bi", "2a", 0, 0, 0], ["Cu", "6b", 0, 0.5, 0.5], ["Co", "8c", 0.25, 0.25, 0.25], ["O", "24g", 0, 0.1757, 0.3095]], "relaxed_in": "r²SCAN+U (U = 3 eV on Cu and 2.3 eV on Co)", "before_relaxation": {"source": "a calculated one from the Alexandria database", "space_group": "Im-3", "cell": {"a": 7.326}, "sites": [["Bi", "2a", 0, 0, 0], ["Cu", "6b", 0, 0.5, 0.5], ["Co", "8c", 0.25, 0.25, 0.25], ["O", "24g", 0, 0.1732, 0.31]]}}, "values": {"formation_energy_eV_per_atom": -0.974, "energy_above_hull_meV_per_atom": 61, "band_gap_eV": 0.57, "gap_is_direct": false, "least_direct_gap_eV": 0.67, "density_g_per_cm3": 7.49, "volume_Å3_per_atom": 9.17, "magnetic_order": "none", "list_of_orders": [{"order": "weak moments", "energy_meV_per_magnetic_atom": 0}, {"order": "no moments", "energy_meV_per_magnetic_atom": 107}], "formation_energy_with_spin_orbit_eV_per_atom": -0.948, "band_gap_with_spin_orbit_eV": 0.54, "dimensions_of_bonding": 3, "is_polar": false, "nearest_neighbours_Å": {"Cu–O": 1.85, "Co–O": 1.92, "Bi–O": 2.55}, "neighbours": {"Bi": "12 O at 2.55 Å [BiO₁₂ icosahedron]", "Cu": "4 O at 1.85 Å [CuO₄ square, angles 85 to 95°]", "Co": "6 O at 1.92 Å [CoO₆ octahedron]", "O": "1 Cu at 1.85 Å, 2 Co at 1.92 Å and 1 Bi at 2.55 Å"}, "shortest_distances_of_other_pairs_Å": {"Bi–Co": 3.1, "Cu–Co": 3.1, "Bi–Cu": 3.58, "Cu–Cu": 3.58, "Co–Co": 3.58}, "lowest_mixture_of_other_formulas": [{"formula": "Co3O4", "space_group": "Fd-3m", "share_of_atoms": 0.467, "formation_energy_eV_per_atom": -1.309, "structure_is_from": "the Materials Project"}, {"formula": "CuO", "space_group": "C2/c", "share_of_atoms": 0.3, "formation_energy_eV_per_atom": -0.813, "structure_is_from": "the Materials Project"}, {"formula": "BiO2", "space_group": "C2/c", "share_of_atoms": 0.15, "formation_energy_eV_per_atom": -1.199, "structure_is_from": "the Materials Project"}, {"formula": "O2", "share_of_atoms": 0.083}], "energy_above_that_mixture_meV_per_atom": 61}, "notes_on_the_results": {"notes": ["With a gap as narrow as this crystal's, r²SCAN+U can put the wrong valley lowest, as it does in Ge.", "Through its 12 O, Bi shares faces with 8 Co, and edges with 6 Cu. Through its 4 O, Cu shares edges with 2 Bi, and corners with 8 Co. Through its 6 O, Co shares faces with 2 Bi, and corners with 6 Cu and 6 Co (Co–O–Co 138°).", "The relaxed crystal is itself among the listed phases, one from Alexandria.", "It has no moments but a trace, of 0.06 μB. Its two spins still fill differently shaped orbitals. That is a mixture of low and high spin, which this method can give near a spin crossover, and which may not be real.", "This is the lowest state found from six collinear starts. The list's distances and energies, per magnetic atom, are from rougher runs with fewer k-points, on the structure relaxed from parallel spins. With the two compared states relaxed and with the full k-points, the best other state whose large spins aren't parallel, which has no moments, lies 95 meV per magnetic atom higher. The atoms that count as magnetic here are 1/3 of the Cu.", "Occupations of the d shells' natural orbitals, out of 1 for each spin, with U = 2.3 eV on Co and 3 eV on Cu: Cu, majority 0.99 × 3, 0.98, 0.65 and minority 0.99 × 3, 0.98, 0.62; Co, majority 0.99, 0.98 × 2, 0.34, 0.32 and minority 0.99, 0.98 × 2, 0.32 × 2.", "A run that starts from free atoms' orbitals, with high parallel spins, ends instead in a metal with moments of 1.9 μB. That lies 35 meV per atom above the lowest state that a search of the orbitals finds, with both on a starting guess that a learned potential had relaxed and DFT hadn't.", "The band gap is indirect, from N to Γ. The least direct gap lies at a point near k = (0.22, 0, 0). Here k is in the reciprocal axes of the conventional cell.", "Spin–orbit coupling changes the gap by at most a third, and on average narrows the direct gaps by under a third of the least one, so the bands are taken not to be inverted by it."]}, "run_times": {"relaxation_and_ground_state": ["The learned potential PET-OMat, first guess at the structure, which DFT may not use (20 atoms): 7 s on 4 vCPUs (Intel Xeon).", "r²SCAN+U single point, 20 runs: from 6 s (20 atoms, 4×4×4 k-mesh, light settings) to 4.0 min (40 atoms, 48 k-points, spin-polarised, light settings) on 4 vCPUs, summing to 17 min.", "r²SCAN+U single point (20 atoms, 108 k-points, spin-polarised, light settings): 19 s on 16 vCPUs (Intel Xeon).", "r²SCAN+U search for the lowest filling of the orbitals, 2 runs (20 atoms, spin-polarised, light settings): 3.4 min (16 k-points) and 18 min (3×3×3 k-mesh) on 4 vCPUs (Intel Xeon).", "r²SCAN+U relaxation, 4 runs (20 atoms, spin-polarised): from 16 s (5×5×5 k-mesh, 6 steps) to 34 s (108 k-points, 4 steps) on 16 vCPUs (AMD EPYC), summing to 99 s.", "r²SCAN+U relaxation (20 atoms, 108 k-points, 6 steps): 45 s on 4 vCPUs (Intel Xeon Platinum 8488C).", "r²SCAN+U relaxation (20 atoms, 500 k-points, spin-polarised, 4 steps): 6 s on one H100 GPU.", "r²SCAN+U single point with band energies (20 atoms, 6×6×6 k-mesh, bands at 159 k-points, spin-polarised): 4 s on one H100 GPU.", "r²SCAN+U single point with band energies, 2 runs (20 atoms, spin-polarised): 17 s (4×4×4 k-mesh, bands at 18 k-points) and 46 s (6×6×6 k-mesh, bands at 59 k-points) on 4 vCPUs.", "r²SCAN+U+SOC single point with band energies, 2 runs (20 atoms, 4×4×4 k-mesh): 1.8 min (bands at 18 k-points) and 8.2 min (with a search for the band edges over many further k-points) on 16 vCPUs (AMD EPYC).", "Together these used 5.9 vCPU-hours and 10 s of an H100."]}}